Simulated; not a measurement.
{"formula": "LaSc3", "space_group": "P-6m2", "property": "electric field gradients and quadrupole couplings", "method": {"name": "r²SCAN", "program": "dft", "known_error": "In our tests on 74 crystals, none a known magnet or with a U, 83 quadrupole couplings lay typically 10% from the measured ones, but small ones can be far off, and in four salts with nearly degenerate d orbitals Fe's Mössbauer splittings were mostly 1.6 to 3 times too large."}, "notes": ["The gradients are for atoms at rest. Vzz is the tensor's principal value of largest size. A coupling is the size of eQVzz/h, for the isotope's tabulated quadrupole moment Q (Stone, IAEA, INDC(NDS)-0833, 2021). A site's number counts its element's sites in the structure's order.", "The gradients are those of the magnetic state, whose order, uneven filling of the orbitals or slight distortion can give a site a gradient or an asymmetry that the structure's symmetry forbids. Where it makes a site's atoms differ, the largest is given. An NQR line leaves out the hyperfine field of that order, which would split it.", "The remaining notes are on the crystal's structure and ground state.", "r²SCAN can give a metal moments that are too large, or that the real one lacks, and can choose the wrong order."], "caution": "Some of these results are doubtful; see the notes after them.", "structure": {"cell": {"a": 3.412, "c": 11.015}, "sites": [["La", "1a", 0, 0, 0], ["Sc", "1b", 0, 0, 0.5], ["Sc", "2h", "1/3", "2/3", 0.2694]], "relaxed_in": "r²SCAN", "starting_structure": "a calculated one from the Alexandria database"}, "values": {"sites": {"La": {"Vzz_1e21_V_per_m2": -15.6, "asymmetry": 0.0, "isotope": "139La", "quadrupole_coupling_size_MHz": 77.5, "highest_NQR_line_MHz": 16.6}, "Sc1": {"Vzz_1e21_V_per_m2": 2.7, "asymmetry": 0.0, "Vzz_axis": "along c", "isotope": "45Sc", "quadrupole_coupling_size_MHz": 14.4, "highest_NQR_line_MHz": 3.08}, "Sc2": {"Vzz_1e21_V_per_m2": 0.96, "asymmetry": 0.0, "Vzz_axis": "along c", "isotope": "45Sc", "quadrupole_coupling_size_MHz": 5.09, "highest_NQR_line_MHz": 1.09}}}, "ground_state": {"method": "r²SCAN", "program": "dft", "energy_above_hull_meV_per_atom": 87, "magnetic_order": "antiferromagnetic"}, "notes_on_the_results": {"notes": ["At La, a coarser mesh of k-points may change the gradient by up to a quarter, or by 0.04 × 10²¹ V/m² where it is small."]}, "run_times": {"this_property": ["r²SCAN single point with electric field gradients, 2 runs (8 atoms, spin-polarised): 26 s (1,083 k-points) and 72 s (2,304 k-points) on 16 vCPUs (AMD EPYC)."]}}